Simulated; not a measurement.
{"formula": "SrNiAl4", "space_group": "Cmcm", "property": "relaxed structure and formation energy", "method": {"name": "r²SCAN", "program": "dft", "known_error": "On alloys and other crystals with few anions or none in our tests, it missed measured formation enthalpies by 0.05 eV per atom and volumes by 1.5% on average. Its competing phases and elements may have used any of our builds. Put on one zero, their energies agreed within 0.13 meV per atom in nine of ten, but about one magnetic run in fifty ended in another state."}, "notes": ["A learned potential took the relaxation's first steps, and DFT finished it. No distortion of lower symmetry was looked for, except any that an order of spins or orbitals brings, so the crystal may be unstable against one.", "The hull is built from a list of measured and predicted phases of these elements, in the same method. Most of those were relaxed by a learned potential and then loosely by DFT, which in a few left the potential's cell as it was.", "In our tests the cohesive energies of 22 transition metals missed by 0.4 eV per atom on average, and a compound carries its elements' errors in proportion.", "The states at the Fermi level are averaged over about 0.1 eV.", "A label such as Al1 counts that element's sites, in the structure's order.", "The formation energy is relative to fcc Sr (ferromagnetic in r²SCAN, unlike the real metal; the moments lower that metal by about 8 meV per Sr atom), ferromagnetic fcc Ni and fcc Al."], "structure": {"cell": {"a": 4.135, "b": 16.077, "c": 6.721}, "sites": [["Sr", "4c", 0, 0.3823, 0.25], ["Ni", "4c", 0, 0.7249, 0.25], ["Al", "4a", 0, 0, 0], ["Al", "4c", 0, 0.5811, 0.25], ["Al", "8f", 0, 0.1937, 0.0566]], "relaxed_in": "r²SCAN", "before_relaxation": {"source": "a guess, made by putting other elements into another crystal's structure, and relaxing or resizing it with learned potentials", "space_group": "Cmcm", "cell": {"a": 4.116, "b": 16.064, "c": 6.756}, "sites": [["Sr", "4c", 0, 0.3827, 0.25], ["Ni", "4c", 0, 0.7245, 0.25], ["Al", "4a", 0, 0, 0], ["Al", "4c", 0, 0.581, 0.25], ["Al", "8f", 0, 0.194, 0.0568]]}}, "values": {"formation_energy_eV_per_atom": -0.358, "energy_above_hull_meV_per_atom": 76, "cohesive_energy_eV_per_atom": 3.83, "band_gap_eV": 0.0, "states_at_fermi_level_per_eV_per_atom": 0.31, "unenhanced_sommerfeld_coefficient_mJ_per_K2_per_mol_of_atoms": 0.74, "density_g_per_cm3": 3.78, "volume_Å3_per_atom": 18.62, "magnetic_order": "none", "dimensions_of_bonding": 3, "is_polar": false, "nearest_neighbours_Å": {"Ni–Al": 2.31, "Al–Al": 2.6, "Sr–Al": 3.16}, "neighbours": {"Sr": "13 Al at 3.16 to 3.41 Å and 2 Ni at 3.27 Å", "Ni": "7 Al (1 at 2.31, 2 at 2.44 and 4 at 2.49 Å) and 2 Sr at 3.27 Å", "Al1": "6 Al (4 at 2.97 and 2 at 3.14 Å) and 4 Sr at 3.27 Å", "Al2": "1 Ni at 2.31 Å, 8 Al (4 at 2.97 and 4 at 3.04 Å) and 3 Sr (1 at 3.20 and 2 at 3.41 Å) [distorted cuboctahedron]", "Al3": "3 Ni (1 at 2.44 and 2 at 2.49 Å), 6 Al at 2.60 to 3.14 Å and 3 Sr (2 at 3.16 and 1 at 3.30 Å)"}, "lowest_mixture_of_other_formulas": [{"formula": "Ni2Al3", "space_group": "P-3m1", "share_of_atoms": 0.417, "formation_energy_eV_per_atom": -0.64, "structure_is_from": "the Materials Project"}, {"formula": "SrAl2", "space_group": "Imma", "share_of_atoms": 0.375, "formation_energy_eV_per_atom": -0.3, "structure_is_from": "the Materials Project"}, {"formula": "SrAl4", "space_group": "I4/mmm", "share_of_atoms": 0.208, "formation_energy_eV_per_atom": -0.26, "structure_is_from": "the Materials Project"}], "energy_above_that_mixture_meV_per_atom": 76}, "notes_on_the_results": {"notes": ["Another structure of this formula, one from Alexandria in space group Pmma, lies 60 meV per atom below the crystal. That structure has a formation energy of −0.418 eV per atom and 19.1 Å³ per atom, and is listed with 12 atoms in its primitive cell. On its own mesh of k-points, that structure's gap is zero in r²SCAN.", "The relaxed crystal is itself among the listed phases, one built by analogy with a form of SrNiIn₄.", "No lower state came from starting with parallel or opposed spins."]}, "run_times": {"relaxation_and_ground_state": ["The learned potential PET-OMat, first guess at the structure, which DFT may not use (12 atoms): 9 s on 4 vCPUs (AMD EPYC).", "r²SCAN single point, 9 runs (12 atoms): from 9 s (200 k-points, light settings) to 42 s (162 k-points, spin-polarised, light settings) on 4 vCPUs, summing to 3.3 min.", "r²SCAN single point, 4 runs (24 atoms, spin-polarised, light settings): from 9 s (100 k-points) to 18 s (96 k-points) on 16 vCPUs (AMD EPYC), summing to 53 s.", "r²SCAN relaxation (12 atoms, 162 k-points, 5 steps): 7 s on 16 vCPUs (AMD EPYC).", "r²SCAN single point with band energies (12 atoms, 200 k-points, bands at 186 k-points): 10 s on 16 vCPUs (AMD EPYC).", "Together these used 32 vCPU-minutes."]}}